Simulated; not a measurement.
{"formula": "Co2Si3P", "space_group": "P-4m2", "property": "optical response and colour of a metal", "method": {"name": "r²SCAN", "program": "dft", "known_error": "In our tests on 21 metals, its reflectance near 633 nm missed the measured one by 4 percentage points in the median, but by 19 to 28 in copper, TiN and AuAl₂, and in an earlier test by 38 in VN."}, "notes": ["The spectrum is that of independent particles, without local fields or spin–orbit coupling. The free electrons' damping isn't calculated, but taken as 0.1 eV. The transitions between bands are smeared by 0.1 eV, and their lifetimes, which would smooth peaks and dips, are left out.", "A reflectance is a flat surface's at normal incidence, and the colour is that of its mirror reflection in daylight. They and ε are means over polarisations. The film is free-standing and has that mean ε, and the sunlight is AM1.5G. The sphere is far smaller than the wavelength, and a value for a range is a mean over photon energy. The dip is the lowest clear local minimum from 390 to 750 nm, and its place is only rough.", "The lowest plasmon is taken as the first energy at which ε₁ rises through zero with an ε₂ under 2, or under 5 if that zero is sharp. The strongest peak of energy loss can lie far higher. Over 8 eV ε₁ often grazes zero, so the plasmon can be many eV wide, and another zero could have counted. Its energy hasn't been tested against measurement.", "The remaining notes are on the crystal's structure and ground state.", "r²SCAN puts the magnetic metals Cr, Fe and Co too low in energy beside many of their compounds, so one that has been made can seem unstable, most of all where that element is among its competing phases."], "structure": {"cell": {"a": 3.746, "c": 5.294}, "sites": [["Co", "2g", 0, 0.5, 0.258], ["Si", "1a", 0, 0, 0], ["Si", "1b", 0.5, 0.5, 0], ["Si", "1c", 0.5, 0.5, 0.5], ["P", "1d", 0, 0, 0.5]], "relaxed_in": "r²SCAN", "starting_structure": "a calculated one from the Open Quantum Materials Database"}, "values": {"unscreened_plasma_energy_of_free_electrons_eV": 5.22, "least_unscreened_plasma_energy_over_polarisations_eV": 5.11, "polarisation_of_plasmon_and_onset": "none, as they are those of the mean ε", "lowest_plasmon_eV": 21.29, "interband_onset_eV": null, "reflectance_percent": {"450 nm": 38, "550 nm": 35, "633 nm": 32, "650 nm": 31}, "permittivity_at_633_nm": {"ε1": 5.6, "ε2": 7.8}, "dip_in_reflectance": {"wavelength_nm": 660, "reflectance_percent": 31}, "interband_ε2": {"0.5 eV": 41, "0.75 eV": 25, "1 eV": 12, "1.25 eV": 8.9, "1.5 eV": 6.9, "2 eV": 7.7, "3 eV": 8.2, "5 eV": 11}, "colour_CIELAB": {"L*": 65, "a*": -1, "b*": -4, "C*": 4}, "sunlight_absorbed_by_an_opaque_piece_percent": 50, "daylight_through_a_10_nm_film_percent": 42, "width_of_hyperbolic_range_eV": 0.0, "absorption_of_a_small_sphere_in_water_um2_per_um3": {"400 to 700 nm": 13, "700 to 1350 nm": 12}, "mean_interband_ε2_from_800_to_2500_nm": 17}, "ground_state": {"method": "r²SCAN", "program": "dft", "energy_above_hull_meV_per_atom": 64, "magnetic_order": "none"}, "notes_on_the_results": {"notes": ["The free electrons' plasma energy is 5.22 eV (5.3 across c and 5.1 along c). The mean ε₁ first rises through zero at 1.60 eV, but with an ε₂ of 7.3 that is too damped to count as a plasmon. The lowest zero that is sharp, or has little loss, is the plasmon at 21.29 eV.", "Up to 8 eV, the mean ε₂ of the transitions between bands has local peaks of 11 at 2.7 eV, 13 at 3.6 eV and 24 at 6.0 eV. It is already over 1 at 0.3 eV, the lowest energy that is looked at, so no onset is given. A clear window, in which it stays under 1 just above the plasmon, is looked for only where the plasmon lies under 5 eV.", "Between 0.5 and 5 eV, a small sphere of it in water absorbs with its most prominent peak at 1.52 eV, where its cross-section for each volume is 20 μm² per μm³ and ε is −1.7 + 7.4i for the polarisation that absorbs most. By 5 eV that cross-section has risen further, to 27. The sphere's plasmon needs ε₁ near −3.5 and a small ε₂.", "From 6.06 eV to 6.15 eV, ε₁ is negative for one polarisation and positive for another. But to count as hyperbolic it has to be larger in size than ε₂ in both, and no such range is 0.05 eV wide. Within that stretch it comes nearest at 6.09 eV, where ε is 1.9 + 24i across c and −1.8 + 24i along c."]}, "run_times": {"this_property": ["r²SCAN single point with independent-particle optics (6 atoms, 768 k-points, 384-point k-mesh for the optics, 61 bands, k·p interpolation between the k-points): 68 s on 4 vCPUs (Intel Xeon)."]}}